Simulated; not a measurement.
{"formula": "Cs2Cu3SnF12", "space_group": "R-3m", "property": "surface energy and band edges", "of": {"face": "(0 1 -1 8)", "terminations": ["F, with 2 F at 0.11 Å, 2 F at 0.36 Å, 2 Cu at 0.51 Å and 2 F at 0.91 Å beneath it as cut", "2 F, with CsF at 0.96 Å beneath it as cut"]}, "method": {"name": "r²SCAN on a slab", "program": "dft"}, "notes": ["The cut isn't flat, but goes round some atoms.", "The cut breaks 14.3 Cs–F (3.10 to 3.58 Å) and 7.9 Cu–F (1.89 to 2.35 Å) bonds per nm², for the two new faces together.", "The slab's two sides differ, so its energy and stress are their means, and any pair of numbers is in the order of the terminations.", "The slab is bare and stoichiometric. A learned potential (PET-OMat) chose its cut.", "The values leave out spin–orbit coupling.", "The remaining notes are on the crystal's structure and ground state.", "r²SCAN can choose the wrong magnetic order, or give one to a crystal that really has none."], "caution": "Some of these results are doubtful; see the notes after them.", "structure": {"cell": {"a": 7.103, "c": 20.447}, "sites": [["Cs", "6c", 0, 0, 0.3935], ["Cu", "9d", 0.5, 0, 0.5], ["Sn", "3a", 0, 0, 0], ["F", "18h", 0.13, 0.87, 0.1825], ["F", "18h", 0.1335, 0.8665, 0.9462]], "relaxed_in": "r²SCAN", "starting_structure": "a calculated one from the Materials Project", "slab": {"atoms": 144, "thickness_A": 18.9, "surface_cell": {"a": 7.11, "b": 17.75, "gamma": 89.9}}}, "values": {"mean_surface_energy_J_per_m2": null, "ionisation_energy_eV": null, "electron_affinity_eV": null}, "ground_state": {"method": "r²SCAN", "program": "dft", "energy_above_hull_meV_per_atom": 0, "magnetic_order": "ferrimagnetic", "kind_of_order_is_decided_in_this_method": false}, "notes_on_the_results": {"notes": ["As cut, the slab has an electric field inside, from a polar cut or from charge that passes between its sides, and it wasn't relaxed. Another termination of this face needn't have one. Such a field tilts a slab's levels, and makes its energy depend on its thickness. So its figures are unreliable, and none is given as a value.", "The remaining notes are on the crystal's structure and ground state.", "The magnetic order is undecided, since the lowest states are too close to rank with confidence.", "The gap depends on the order: in r²SCAN and on the same k-points, another state, with opposed spins and no net moment, has a gap that is 0.19 eV wider.", "A non-collinear magnetic order, of which none was calculated, is likely to be lower.", "In its magnetic order, a distortion shifts atoms by up to 0.02 Å, which is averaged out in the structure that is given.", "Without a U, the gap in r²SCAN of a compound with moments on an open d shell can be several times too narrow."], "on_the_method": {"known_error": "None applies, since it gives no value."}}, "run_times": {"this_property": ["The learned potential PET-OMat, first guess at the structure, which DFT may not use (18 atoms): 7 s on 4 vCPUs (Intel Xeon).", "The learned potential PET-OMat, screening and relaxations of candidate slabs, 3 runs (at most 96 atoms): from 99 s (1 face) to 9.4 min (12 faces) on 16 vCPUs, summing to 13 min.", "r²SCAN single point, 12 runs (spin-polarised): from 15 s (18 atoms, 80 k-points) to 8.8 min (144 atoms, 6 k-points, cell with vacuum) on 16 vCPUs, summing to 29 min.", "r²SCAN single point, 2 runs (18 atoms, spin-polarised): 22 s (36 k-points) and 29 s (48 k-points) on 4 vCPUs (AMD EPYC).", "r²SCAN single point, 4 runs (spin-polarised, cell with vacuum): from 8.9 min (108 atoms, 40 k-points) to 41 min (144 atoms, 32 k-points) on 32 vCPUs, summing to 87 min.", "r²SCAN relaxation in a fixed cell, 2 runs (spin-polarised, cell with vacuum, 5 steps): 38 s (36 atoms, 9 k-points) and 1.7 min (54 atoms, 16 k-points) on 16 vCPUs.", "r²SCAN single point with band energies (54 atoms, 16 k-points, bands at 13 k-points, spin-polarised, cell with vacuum): 1.8 min on 16 vCPUs (AMD EPYC).", "r²SCAN single point with band energies (18 atoms, 3×3×3 k-mesh, bands at 1 k-point, spin-polarised): 14 s on 4 vCPUs (AMD EPYC).", "HSE06 single point with band energies (18 atoms, 3×3×3 k-mesh, bands at 1 k-point, spin-polarised): 39 s on 16 vCPUs (AMD EPYC).", "HSE06 single point (36 atoms, 9 k-points, spin-polarised, cell with vacuum): 3.1 min on 16 vCPUs (Intel Xeon).", "Together these used 60 vCPU-hours.", "These runs were for 5 cuts of its faces together."]}}